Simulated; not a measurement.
{"formula": "AgCl", "space_group": "Fm-3m", "property": "sound speeds, the Debye temperature, and rough estimates of the thermal conductivity", "method": {"name": "Christoffel's equation for sound, starting from the crystal as relaxed in rev-vdW-DF2", "program": "VASP 6.6.1", "run_in": "rev-vdW-DF2", "by_quantity": ["Debye temperature, longitudinal speed of sound, transverse speed of sound: rev-vdW-DF2, from the elastic constants"], "in_general": "The elastic constants, from strained cells in the ground state's own method, give the speeds and the Debye temperature. Cahill's model gives the conductivity of a glass, and Slack's formula a rough one for the crystal, with no scattering calculated and the anharmonicity guessed from Poisson's ratio. In our test on 51 measured crystals, with r²SCAN's elastic constants, Slack's was typically off by a factor of 2.6, either way. The ground state's own program gives the stresses. Our own scripts fit the elastic constants to them, and apply the published formulas."}, "caution": "Some of these results are doubtful; see the notes after them.", "values": {"longitudinal_sound_speed_of_a_polycrystal_in_km/s": 3.28, "shear_sound_speed_of_a_polycrystal_in_km/s": 1.19, "Debye_mean_of_the_sound_speeds_in_km/s": 1.32, "highest_sound_speed_in_any_direction_in_km/s": 3.54, "lowest_sound_speed_in_any_direction_in_km/s": 0.94, "acoustic_impedance_of_a_polycrystal_in_MRayl": 18.5, "Debye_temperature_from_the_elastic_constants_in_K": 142, "least_lattice_thermal_conductivity_at_300_K_by_Cahill's_model_in_W/(m_K)": 0.4, "lattice_thermal_conductivity_at_300_K_by_Slack's_formula_in_W/(m_K)": 0.4}, "structure": {"cell": {"a": 5.532}, "sites": [["Ag", "4a", 0, 0, 0], ["Cl", "4b", 0.5, 0.5, 0.5]], "relaxed_in": "rev-vdW-DF2", "starting_structure": "a measured one from the Crystallography Open Database"}, "notes_on_the_results": {"notes": ["Sound, from the elastic constants by VASP's rev-vdW-DF2: in a polycrystal 3.28 km/s lengthwise and 1.19 in shear, from a bulk modulus of 50.0 GPa, a shear modulus of 8.0 GPa and a density of 5.62 g/cm³. Its acoustic impedance is 18.5 MRayl.", "The three waves' speeds in km/s are 3.54, 0.94 and 0.94 along a. Over all directions they range from 0.94 to 3.54.", "Debye temperature: 142 K, from a mean speed of 1.32 km/s, which is over the single crystal's directions and weights the slowest waves most.", "Cahill's model gives 0.40 W/(m K) at 300 K for the conductivity that its lattice would have as a glass, which is roughly the least that it could have.", "Slack's formula gives 0.4 W/(m K) at 300 K, for 2 atoms in the primitive cell and a Grüneisen parameter of 2.94, which is only guessed from Poisson's ratio, 0.42. No scattering of phonons was calculated. That is under the value for a glass, so one of the two estimates has failed here."]}, "run_times": {"this_calculation": ["The learned potential PET-OMat, finite-difference Hessian to precondition DFT's relaxation, 2 runs (2 atoms): 1 s each on 4 vCPUs (AMD EPYC).", "VASP, rev-vdW-DF2 relaxation in a fixed cell for the elastic constants, 2 runs (2 atoms, 11×11×11 k-mesh, 1 step): 28 to 30 s each on 16 vCPUs (AMD EPYC).", "Together these used 16 vCPU-minutes."]}}